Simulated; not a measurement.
{"formula": "YF3", "space_group": "P-3c1", "property": "lattice thermal conductivity", "of": {"temperature_K": 300}, "method": {"name": "the phonons' Boltzmann equation with three-phonon, four-phonon and isotope scattering, and wave-like tunnelling between branches, on forces from r²SCAN", "program": "The DFT code, phono3py 4.13 and FourPhonon 1.3, with our own scripts for the force constants", "known_error": "In our test of r²SCAN near 300 K on 7 crystals with such strongly damped phonons, it was typically a factor of 1.4 from the measured value, and mostly too low."}, "notes": ["The conductivity is a mean over directions, for the perfect lattice as it is at 0 K, whether or not that survives to this temperature.", "The force constants were fitted to the forces in 58 randomly displaced supercells, with Born charges found by perturbation theory with r²SCAN.", "The strongest bonds set the cubic forces' share, which says little of a loosely held atom.", "The carriers' medians are weighted by the heat that each mode carries, and that of the free path needn't be the product of the other two. These medians follow whichever modes still carry the heat, so more scattering can raise them.", "Branches are counted from the lowest at each wavevector.", "The phonons' mesh has 245 wavevectors, and a listed mode's share of the heat is that of all its equivalent wavevectors together. The modes nearest Γ also stand for the longer waves that the mesh misses, so their shares, and those of the lowest frequencies, depend on the mesh.", "Tunnelling between branches is in the conductivity, and is left out of the shares of the heat and of the medians. Tunnelling isn't calculated again for any figure in grains, with one isotope or without four-phonon scattering.", "The grains' walls are taken to scatter every phonon.", "Wavevectors q are in the reciprocal axes of the conventional cell.", "The remaining notes are on the crystal's structure and ground state.", "A real form can lie above another if it is made at high pressure or temperature. DFT can also misrank two forms, as r²SCAN puts rutile above anatase, and hcp Co above bcc.", "The gap of a halide in r²SCAN is typically 25 to 35% too narrow, by our tests."], "caution": "Some of these results are doubtful; see the notes after them.", "structure": {"cell": {"a": 6.765, "c": 6.95}, "sites": [["Y", "6f", 0.3458, 0, 0.25], ["F", "2a", 0, 0, 0.25], ["F", "4d", "1/3", "2/3", 0.1822], ["F", "12g", 0.0675, 0.3742, 0.9211]], "relaxed_in": "r²SCAN", "starting_structure": "a calculated one from the Materials Project"}, "values": {"conductivity_W_per_m_K": 2.0, "conductivity_by_axis_W_per_m_K": {"a": 2.0, "b": 2.0, "c": 2.1}, "isotopically_pure_conductivity_W_per_m_K": 2.0, "conductivity_in_100_nm_grains_W_per_m_K": 1.9, "lattice_thermal_diffusivity_mm2_per_s": 0.66, "isochoric_heat_capacity_MJ_per_m3_K": 3.08, "heat_carriers": {"median_free_path_nm": 5.3, "median_speed_km_per_s": 2.8, "median_lifetime_ps": 1.8, "percent_of_heat_capacity_that_carries_half_the_heat": 0.66}, "frequency_below_which_heat_is_carried_cm-1": {"50%": 74, "90%": 214}, "percent_of_heat_by_frequency_cm-1": {"0 to 50": 34, "50 to 100": 37, "100 to 150": 11, "150 to 200": 5, "200 to 250": 5, "250 to 300": 2, "300 to 350": 2, "over 350": 3}, "percent_of_heat_by_branch": {"1": 26, "2": 13, "3": 10, "4": 5, "5": 15, "6": 3, "7 to 72": 28}, "modes_that_carry_the_most_heat": [{"branch": 1, "at": "q = (1/7, 0, 0)", "equivalent_wavevectors": 6, "frequency_cm-1": 25, "speed_km_per_s": 3.1, "lifetime_ps": 19, "percent_of_heat": 9.3}, {"branch": 5, "at": "q = (1/7, 0, 1/5)", "equivalent_wavevectors": 6, "frequency_cm-1": 78, "speed_km_per_s": 5.7, "lifetime_ps": 3.5, "percent_of_heat": 6.0}, {"branch": 2, "at": "q = (1/7, 0, 0)", "equivalent_wavevectors": 6, "frequency_cm-1": 26, "speed_km_per_s": 3.2, "lifetime_ps": 9.9, "percent_of_heat": 5.3}, {"branch": 5, "at": "q = (0, 1/7, 1/5)", "equivalent_wavevectors": 6, "frequency_cm-1": 79, "speed_km_per_s": 5.7, "lifetime_ps": 2.6, "percent_of_heat": 4.4}, {"branch": 1, "at": "q = (0, 1/7, 1/5)", "equivalent_wavevectors": 6, "frequency_cm-1": 38, "speed_km_per_s": 2.8, "lifetime_ps": 8.8, "percent_of_heat": 3.6}, {"branch": 1, "at": "q = (0, 0, 1/5)", "equivalent_wavevectors": 2, "frequency_cm-1": 30, "speed_km_per_s": 3.0, "lifetime_ps": 16, "percent_of_heat": 3.3}, {"branch": 2, "at": "q = (0, 0, 1/5)", "equivalent_wavevectors": 2, "frequency_cm-1": 30, "speed_km_per_s": 3.0, "lifetime_ps": 16, "percent_of_heat": 3.3}, {"branch": 1, "at": "q = (1/7, 1/7, 0)", "equivalent_wavevectors": 6, "frequency_cm-1": 42, "speed_km_per_s": 2.9, "lifetime_ps": 7.5, "percent_of_heat": 2.5}], "heat_capacity_weighted_anharmonic_linewidth_percent_of_frequency": 6.5, "cubic_forces_at_classical_thermal_displacements_percent_of_harmonic": 14, "four_phonon_percent_of_heat_carrying_phonons_scattering": 10, "tunnelling_percent_of_conductivity": 43}, "ground_state": {"method": "r²SCAN", "program": "dft", "energy_above_hull_meV_per_atom": 27, "magnetic_order": "none"}, "notes_on_the_results": {"notes": ["The conductivity would be 10% higher without four-phonon scattering, and unchanged in the relaxation-time approximation.", "Our own correction for the longest sound waves, which phono3py's mesh samples poorly, gives 10% of the conductivity.", "At 300 K its phonons are strongly damped. Heat then also shifts their frequencies, which is left out, and can change the value by a third or more.", "A separate calculation of its harmonic spectrum, by frozen waves, found no imaginary mode at its own wavevectors.", "The remaining notes are on the crystal's structure and ground state.", "The crystal lies 27 meV per atom above another structure of this formula, a measured one (COD 4124705) in space group Pnma."]}, "run_times": {"this_property": ["Drawing of randomly displaced supercells: 2 s on 4 vCPUs (AMD EPYC).", "r²SCAN single point, 52 runs: from 8 s (96 atoms, 4 k-points) to 31 s (120 atoms, 2×2×2 k-mesh) on 16 vCPUs (AMD EPYC), summing to 11 min.", "r²SCAN single point, 10 runs: from 10 s (72 atoms, 2 k-points) to 23 s (72 atoms, 4 k-points) on 4 vCPUs, summing to 2.9 min.", "r²SCAN DFPT permittivity and Born charges with their ground state (24 atoms, 48 k-points, 48-point k-mesh for the density and further k-points of its own for the field's response): 10 s on 16 vCPUs (AMD EPYC).", "phono3py and FourPhonon, phonon Boltzmann transport with three-phonon scattering and randomly sampled four-phonon processes, after a fit of force constants to given forces (24 atoms, 245 three-phonon q-points): 3.3 min on 16 vCPUs (AMD EPYC).", "Together these used 4.1 vCPU-hours."]}}